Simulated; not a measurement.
{"formula": "KLiBeF4", "space_group": "P6_3", "property": "surface energy and band edges", "of": {"face": "(1 0 -1 2)", "terminations": ["F, with F at 0.90 Å beneath it as cut", "Li, with F at 0.28 Å and F at 0.82 Å beneath it as cut"]}, "method": {"name": "r²SCAN on a slab", "program": "dft"}, "notes": ["The cut isn't flat, but goes round some atoms.", "The cut breaks 14.7 K–F (2.78 to 2.90 Å) and 6.5 Li–F (1.82 to 1.83 Å) bonds per nm², for the two new faces together.", "The slab's two sides differ, so its energy and stress are their means, and any pair of numbers is in the order of the terminations.", "The slab is bare and stoichiometric. A learned potential (PET-OMat) chose its cut.", "The remaining notes are on the crystal's structure and ground state.", "The gap of a halide in r²SCAN is typically 25 to 35% too narrow, by our tests."], "caution": "Some of these results are doubtful; see the notes after them.", "structure": {"cell": {"a": 5.016, "c": 8.602}, "sites": [["K", "2a", 0, 0, 0], ["Li", "2b", "1/3", "2/3", 0.1949], ["Be", "2b", "1/3", "2/3", 0.8028], ["F", "2b", "1/3", "2/3", 0.9832], ["F", "6c", 0.0395, 0.6654, 0.7472]], "relaxed_in": "r²SCAN", "starting_structure": "a calculated one from the Materials Project", "slab": {"atoms": 84, "thickness_A": 18.3, "surface_cell": {"a": 5.02, "b": 12.23, "gamma": 90.0}}}, "values": {"mean_surface_energy_J_per_m2": null, "ionisation_energy_eV": null, "electron_affinity_eV": null}, "ground_state": {"method": "r²SCAN", "program": "dft", "energy_above_hull_meV_per_atom": 0, "magnetic_order": "none"}, "notes_on_the_results": {"notes": ["Those differ slightly, which adds to the error of any difference between the runs, and can by itself fail a check.", "As cut, the slab has an electric field inside, from a polar cut or from charge that passes between its sides, and it wasn't relaxed. Another termination of this face needn't have one. Such a field tilts a slab's levels, and makes its energy depend on its thickness. So its figures are unreliable, and none is given as a value."], "on_the_method": {"known_error": "None applies, since it gives no value."}}, "run_times": {"this_property": ["The learned potential PET-OMat, first guess at the structure, which DFT may not use (14 atoms): 8 s on 4 vCPUs (AMD EPYC).", "The learned potential PET-OMat, screening and relaxations of candidate slabs, 5 runs (at most 128 atoms): from 2.1 min (1 face) to 9.2 min (14 faces) on 16 vCPUs, summing to 18 min.", "r²SCAN single point (42 atoms, 16 k-points, cell with vacuum): 61 s on 4 vCPUs (Intel Xeon).", "r²SCAN single point (42 atoms, 121 k-points, cell with vacuum): 56 s on 16 vCPUs (Intel Xeon).", "r²SCAN single point, 7 runs: from 7 s (14 atoms, 48 k-points) to 1.9 min (84 atoms, 6 k-points, cell with vacuum) on 4 vCPUs, summing to 3.1 min.", "r²SCAN single point, 15 runs: from 10 s (14 atoms, 968 k-points) to 5.3 min (84 atoms, 55 k-points, cell with vacuum) on 16 vCPUs, summing to 15 min.", "r²SCAN relaxation in a fixed cell, 6 runs (cell with vacuum): from 17 s (42 atoms, 8 k-points, 6 steps) to 79 s (140 atoms, 4 k-points, 9 steps) on 16 vCPUs, summing to 4.3 min.", "r²SCAN single point with band energies, 3 runs (cell with vacuum): from 44 s (98 atoms, 9 k-points, bands at 16 k-points) to 1.9 min (140 atoms, 6 k-points, bands at 14 k-points) on 16 vCPUs, summing to 3.8 min.", "r²SCAN single point with band energies (14 atoms, 48 k-points, bands at 1 k-point): 7 s on 4 vCPUs (Intel Xeon).", "HSE06 single point with band energies (14 atoms, 48 k-points, bands at 2 k-points): 9 s on 16 vCPUs (AMD EPYC).", "HSE06 single point (42 atoms, 6 k-points, cell with vacuum): 35 s on 16 vCPUs (Intel Xeon).", "Together these used 12 vCPU-hours.", "These runs were for 8 cuts of its faces together."]}}